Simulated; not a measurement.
{"formula": "Bi2MnTe4", "space_group": "R-3m", "property": "relaxed structure and ground state", "method": {"name": "vdW-DF-cx", "program": "VASP 6.6.1", "in_general": "The crystal is relaxed with density functional theory in VASP, a plane-wave PAW code, using vdW-DF-cx, a nonlocal van der Waals functional, with spin. DFT starts from a learned potential's guess (PET-MAD or PET-OMat) where that lies near the starting structure, and from the starting structure too where the guess goes far. A few collinear magnetic orders are tried wherever a moment survives, and the relaxation keeps the starting symmetry unless such an order lowers it. All this is at 0 K, for perfectly ordered crystals, without zero-point energy, spin–orbit coupling or a Hubbard U. VASP gives the energies, forces and stresses, and our own optimiser moves the atoms and the cell, with the stress corrected for the finite cutoff.", "caveats": ["Spin–orbit coupling, which is left out, may narrow or close this gap. In our tests on 266 insulators with bismuth, pooled over methods from PBE and r²SCAN to hybrids and G₀W₀, it took 0.45 eV off the gap in the median, and up to 1.7.", "This functional's exchange is a GGA's, which makes a magnetic insulator's gap far too narrow, or closes it. In our test rev-vdW-DF2 gave NiCl₂ 1.0 eV, where HSE06 gave 4.2."]}, "notes": ["This functional's exchange is a GGA's, which makes a magnetic insulator's gap far too narrow, or closes it. In our test rev-vdW-DF2 gave NiCl₂ 1.0 eV, where HSE06 gave 4.2."], "caution": "Some of these results are doubtful; see the notes after them.", "values": {"volume_Å3_per_atom": 30.8, "density_g_per_cm3": 7.57, "formation_energy_eV_per_atom": -0.162, "band_gap_eV": 0.32, "least_direct_gap_eV": 0.49, "magnetic_order": "antiferromagnetic", "net_spin_moment_μB_per_formula_unit": 0.0, "largest_atomic_spin_moment_μB": 4.21}, "structure": {"cell": {"a": 4.288, "c": 40.619}, "sites": [["Bi", "6c", 0, 0, 0.4227], ["Mn", "3a", 0, 0, 0], ["Te", "6c", 0, 0, 0.133], ["Te", "6c", 0, 0, 0.2966]], "relaxed_in": "vdW-DF-cx", "starting_structure": "a measured one from the Crystallography Open Database", "before_relaxation": {"space_group": "R-3m", "cell": {"a": 4.334, "c": 40.91}, "sites": [["Bi", "6c", 0, 0, 0.4249], ["Mn", "3a", 0, 0, 0], ["Te", "6c", 0, 0, 0.1333], ["Te", "6c", 0, 0, 0.2944]]}}, "measured": ["Measured at an unlisted temperature: a = 4.334 Å and c = 40.910 Å (Lee et al., CrystEngComm, 2013; COD 7210230). The relaxed volume is 2.8% smaller. In the measured cell, the relaxed fractional coordinates put every atom within 0.09 Å of its measured place."], "notes_on_the_results": {"notes": ["Relaxed Bi₂MnTe₄: space group R-3m, 7 atoms in the primitive cell, 30.80 Å³ per atom, 7.57 g/cm³", "Neighbours: Bi has 6 Te (3 at 3.04 and 3 at 3.27 Å) [BiTe₆ octahedron, angles 82 to 94°]. Mn has 6 Te at 2.89 Å [MnTe₆ octahedron, angles 84 to 96°]. Te1 has 3 Bi at 3.04 Å. Te2 has 3 Mn at 2.89 Å and 3 Bi at 3.27 Å.", "The strongest bonds, judged by their lengths, form layers, and the shortest contact between those is Te–Te at 3.69 Å.", "DFT ends in this structure both from the starting structure and from a learned potential's guess.", "Formation energy: −0.162 eV per atom, from rhombohedral Bi (space group R-3m), antiferromagnetic fcc Mn (space group Fm-3m, not its usual form) and trigonal Te (space group P3_121).", "Magnetism: antiferromagnetic, with no net moment. Spins are opposed in 2/3 of the Mn–Mn pairs at 4.29 Å. The spins form alternating (101) layers, 3.7 Å apart. The moments within atomic spheres, whose radii are about 0.4 of each atom's shortest bond and so grow with it, are Mn ±4.21 μB.", "This is the lowest state found from nine collinear starts. On one structure close to the final one, rougher runs with fewer k-points give the states these energies in meV per Mn, by the share of Mn–Mn pairs that are opposed: this order (2/3 at 4.29 Å and 1/3 at 13.76 Å), −21; 2/3 at 4.29 Å and 2/3 at 13.76 Å, −21; none at 4.29 Å and all at 13.76 Å, −8.9; parallel, 0. With each relaxed and with the full k-points, this state lies 32 meV per Mn below parallel spins.", "By our own fit to the orders' energies, the Mn–Mn pairs at 4.29 Å favour opposed spins, yet this order has 1/3 of them parallel. So a non-collinear order, which this search leaves out, may be lower.", "Band gap (vdW-DF-cx): 0.32 eV, indirect. The least direct gap is 0.49 eV. That is in the zone of the magnetic cell, which is twice as large as the crystal's primitive cell and folds its bands. Spin–orbit coupling, which is left out, may narrow or close this gap. In our tests on 266 insulators with bismuth, pooled over methods from PBE and r²SCAN to hybrids and G₀W₀, it took 0.45 eV off the gap in the median, and up to 1.7."], "on_the_method": {"caveats": ["By our own fit to the orders' energies, the Mn–Mn pairs at 4.29 Å favour opposed spins, yet this order has 1/3 of them parallel. So a non-collinear order, which this search leaves out, may be lower."]}}, "run_times": {"this_calculation": ["VASP, vdW-DF-cx single point, 13 runs (light settings): from 28 s (7 atoms, 25 k-points, spin-polarised) to 5.2 min (14 atoms, 64 k-points, spin-polarised) on 16 vCPUs, summing to 28 min.", "The learned potential PET-OMat, finite-difference Hessian to precondition DFT's relaxation, 16 runs: from 10 s (7 atoms) to 19 s (14 atoms) on 4 vCPUs (AMD EPYC), summing to 3.4 min.", "VASP, vdW-DF-cx relaxation, 17 runs: from 3.0 min (7 atoms, 256 k-points, 5 steps) to 95 min (14 atoms, 36 k-points, spin-polarised, 10 steps) on 16 vCPUs, summing to 6.3 h.", "VASP, vdW-DF-cx single point with band energies (14 atoms, 60 k-points, bands at 111 k-points, spin-polarised): 25 min on 16 vCPUs (AMD EPYC).", "Together these used 116 vCPU-hours."]}}